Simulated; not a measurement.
{"formula": "Cu3SiSe4", "space_group": "I-42m", "property": "electric field gradients and quadrupole couplings", "method": {"name": "r²SCAN", "program": "dft", "known_error": "In our tests on 74 crystals, 83 quadrupole couplings of various elements lay typically 10% from the measured ones, and within 25% four times in five, though small ones can be far off."}, "notes": ["The gradients are for atoms at rest. Vzz is the tensor's principal value of largest size. A coupling is the size of eQVzz/h, for the isotope's tabulated quadrupole moment Q (Stone, IAEA, INDC(NDS)-0833, 2021). A site's number counts its element's sites in the structure's order."], "caution": "Some of these results are doubtful; see the notes after them.", "structure": {"cell": {"a": 5.467, "c": 10.981}, "sites": [["Cu", "2a", 0, 0, 0], ["Cu", "4d", 0, 0.5, 0.25], ["Si", "2b", 0, 0, 0.5], ["Se", "8i", 0.243, 0.243, 0.3769]], "relaxed_in": "r²SCAN", "starting_structure": "a calculated one from the Open Quantum Materials Database"}, "values": {"sites": {"Cu1": {"Vzz_1e21_V_per_m2": 1.29, "asymmetry": 0.0, "Vzz_axis": "along c", "isotope": "63Cu", "quadrupole_coupling_size_MHz": 6.85, "highest_NQR_line_MHz": 3.43}, "Cu2": {"Vzz_1e21_V_per_m2": -0.62, "asymmetry": 0.0, "Vzz_axis": "along c", "isotope": "63Cu", "quadrupole_coupling_size_MHz": 3.28, "highest_NQR_line_MHz": 1.64}, "Si": {"Vzz_1e21_V_per_m2": 0.0}, "Se": {"Vzz_1e21_V_per_m2": 23.5, "asymmetry": 0.02}}}, "ground_state": {"method": "r²SCAN", "program": "dft", "energy_above_hull_meV_per_atom": 0, "magnetic_order": "none"}, "notes_on_the_results": {"notes": ["By Löwdin's projections, Cu1's d orbitals hold 9.76 electrons, and dxy + dx²−y² − (dxz + dyz)/2 − dz² is −0.02, with z along the axis of Vzz; Cu2's d orbitals hold 9.75 electrons, and dxy + dx²−y² − (dxz + dyz)/2 − dz² is +0.01, with z along the axis of Vzz. These counts move charge from anions to cations, so they compare only between sites with like neighbours, and to about 0.03 electron. A positive imbalance makes Vzz more positive, but uneven p orbitals, which aren't counted, often outweigh it.", "At Si, Vzz is under 0.005 in size, and is counted as zero.", "At Se, a coarser mesh of k-points may change the gradient by up to a quarter, or by 0.04 × 10²¹ V/m² where it is small."]}, "run_times": {"this_property": ["r²SCAN single point with electric field gradients (8 atoms, 15×15×15 k-mesh): 33 s on 16 vCPUs (AMD EPYC).", "r²SCAN single point with electric field gradients (8 atoms, 1,152 k-points): 40 s on 4 vCPUs (AMD EPYC).", "r²SCAN single point (8 atoms, 600 k-points): 31 s on 4 vCPUs (AMD EPYC).", "Together these used 14 vCPU-minutes."]}}